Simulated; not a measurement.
{"formula": "Fe2AuAl", "space_group": "I4/mmm", "property": "magnetic ground state among collinear orders", "method": {"name": "r²SCAN", "program": "dft", "known_error": "On metals of V to Ni other than oxides and halides in our tests, it told rightly whether a magnet has a net moment or is an antiferromagnet in 82 of 96, made strong magnets' net moments 14% too large on average, and gave moments to 13 of 22 that have no magnetic order. Its competing phases and elements may have used any of our builds. Put on one zero, their energies agreed within 0.13 meV per atom in nine of ten, but about one magnetic run in fifty ended in another state."}, "notes": ["The moments are spins alone, and a site's is that within a sphere whose radius is about 0.4 of its atom's shortest bond.", "The values with spin–orbit coupling rest on a further run, with no atom moved and the spins started along c. All the others leave it out.", "Moments that are too large can reverse the polarisation's sign, as they do in iron.", "r²SCAN puts the magnetic metals Cr, Fe and Co too low in energy beside many of their compounds, so one that has been made can seem unstable, most of all where that element is among its competing phases.", "In our tests r²SCAN made most magnetic metals' net moments too large, a few by over half. A weak moment can be several times too large, and even a large one may not be real."], "caution": "Some of these results are doubtful; see the notes after them.", "values": {"magnetic_order": "ferromagnetic", "kind_of_order_is_decided_in_this_method": true, "net_moment_μB_per_formula_unit": 5.41, "magnetisation_T": 1.14, "site_moments_μB": {"Fe": 2.89, "Au": 0.04, "Al": -0.12}, "spin_polarisation_at_fermi_level_percent": -12, "with_spin_orbit": {"sizes_of_spin_moments_μB": {"Fe": 2.89}, "net_spin_moment_μB_per_formula_unit": 5.42}, "without_it_on_the_same_k_points": {"sizes_of_spin_moments_μB": {"Fe": 2.89}, "net_spin_moment_μB_per_formula_unit": 5.41}, "list_of_orders": [{"order": "parallel spins", "energy_meV_per_magnetic_atom": 0}, {"order": "spins opposed in none of the Fe–Fe pairs at 2.59 Å and half at 4.12 Å", "energy_meV_per_magnetic_atom": 29}, {"order": "spins opposed in none of the Fe–Fe pairs at 2.59 Å and all at 4.12 Å", "energy_meV_per_magnetic_atom": 57}, {"order": "spins opposed in 1/4 of the Fe–Fe pairs at 2.59 Å and all at 4.12 Å", "energy_meV_per_magnetic_atom": 158}, {"order": "spins opposed in all of the Fe–Fe pairs at 2.59 Å and none at 4.12 Å", "energy_meV_per_magnetic_atom": 537}]}, "structure": {"cell": {"a": 3.666, "c": 8.233}, "sites": [["Fe", "4d", 0, 0.5, 0.25], ["Au", "2a", 0, 0, 0], ["Al", "2b", 0, 0, 0.5]], "relaxed_in": "r²SCAN", "starting_structure": "a calculated one from the Alexandria database"}, "ground_state": {"method": "r²SCAN", "program": "dft", "energy_above_hull_meV_per_atom": 54}, "notes_on_the_results": {"notes": ["By their coarse meshes of k-points, the list's energies can be several meV off.", "The polarisation is averaged over about 0.1 eV, and is negative since it favours the minority spin.", "This is the lowest state found from 11 collinear starts. The list's distances and energies, per Fe, are from rougher runs with fewer k-points, on the structure relaxed from parallel spins. With the two compared states relaxed and with the full k-points, the best other state of short period (spins opposed in none of the pairs at 2.59 Å and all at 4.12 Å) lies 51 meV per Fe higher. An order that turns over less often, as with two layers up and two down, or unevenly, as with one spin in four, lies closer to parallel spins, at +28 meV per Fe with the full k-points, but isn't counted as the best other state. The list leaves out further states, from +256 up."]}}